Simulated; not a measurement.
{"formula": "Rh", "space_group": "P6_3/mmc", "property": "electric field gradients and quadrupole couplings", "method": {"name": "r²SCAN", "program": "dft", "known_error": "In our tests on 74 crystals, 83 quadrupole couplings of various elements lay typically 10% from the measured ones, and within 25% four times in five, though small ones can be far off."}, "notes": ["The gradients are for atoms at rest. Vzz is the tensor's principal value of largest size."], "caution": "The crystal's structure or ground state is in some doubt; see the notes after the results.", "structure": {"cell": {"a": 2.701, "c": 4.356}, "sites": [["Rh", "2c", "1/3", "2/3", 0.25]], "relaxed_in": "r²SCAN", "starting_structure": "a calculated one from the Alexandria database"}, "values": {"sites": {"Rh": {"Vzz_1e21_V_per_m2": 0.88, "asymmetry": 0.0, "Vzz_axis": "along c"}}}, "ground_state": {"method": "r²SCAN", "program": "dft", "energy_above_hull_meV_per_atom": 46, "magnetic_order": "none"}, "notes_on_the_results": {"notes": ["By Löwdin's projections, Rh's d orbitals hold 8.16 electrons, and dxy + dx²−y² − (dxz + dyz)/2 − dz² is +0.03, with z along the axis of Vzz. These counts move charge from anions to cations, so they compare only between sites with like neighbours, and to about 0.03 electron. A positive imbalance makes Vzz more positive, but uneven p orbitals, which aren't counted, often outweigh it.", "The remaining notes are on the crystal's structure and ground state.", "Another structure of this formula, a measured one (COD 9008482) in space group Fm-3m, lies 46 meV per atom below the crystal."]}, "run_times": {"this_property": ["r²SCAN single point with electric field gradients, 2 runs (2 atoms): 10 s (17,100 k-points) and 17 s (43,706 k-points) on 4 vCPUs (AMD EPYC).", "r²SCAN single point (2 atoms, 8,640 k-points): 11 s on 4 vCPUs (AMD EPYC).", "Together these used 2.5 vCPU-minutes."]}}